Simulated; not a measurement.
{"formula": "Rh2O3", "space_group": "R-3c", "property": "relaxed structure and ground state", "method": {"name": "HSEsol", "program": "dft", "in_general": "The crystal is relaxed with density functional theory in a plane-wave PAW code, using HSEsol, a hybrid of PBEsol with a quarter of exact exchange at short range, with spin. DFT starts from a learned potential's guess (PET-MAD or PET-OMat) where that lies near the starting structure, and from the starting structure too where the guess goes far. A few collinear magnetic orders are tried wherever a moment survives, and the relaxation keeps the starting symmetry unless such an order lowers it. All this is at 0 K, for perfectly ordered crystals, without zero-point energy, spin–orbit coupling, a Hubbard U or long-range dispersion forces. Here r²SCAN relaxes each crystal first and searches its magnetic orders. HSEsol then relaxes it again on a coarser k-mesh, and its energy is corrected to the usual mesh by the change that r²SCAN shows between the two. In HSE06, where we tested it, that leaves an error of about 2 meV per atom in an insulator, and up to 20 in a metal. Where both functionals give a crystal no moments and a gap of over 0.15 eV, and r²SCAN shows that the coarser mesh displaces its structure, that is corrected in the same way.", "caveats": ["HSEsol keeps HSE06's screening length, which HSE06's authors chose partly by its agreement with 13 solids' measured band gaps, and this crystal may have been among them."]}, "values": {"volume_Å3_per_atom": 10.15, "density_g_per_cm3": 8.3, "formation_energy_eV_per_atom": -0.953, "band_gap_eV": 2.55, "least_direct_gap_eV": 2.73, "magnetic_order": "none"}, "structure": {"cell": {"a": 5.063, "c": 13.716}, "sites": [["Rh", "12c", 0, 0, 0.1518], ["O", "18e", 0.2999, 0, 0.25]], "relaxed_in": "HSEsol", "starting_structure": "a calculated one from the Materials Project", "before_relaxation": {"space_group": "R-3c", "cell": {"a": 5.143, "c": 13.887}, "sites": [["Rh", "12c", 0, 0, 0.1508], ["O", "18e", 0.2999, 0, 0.25]]}}, "notes_on_the_results": {"notes": ["Relaxed Rh₂O₃: space group R-3c, 10 atoms in the primitive cell, 10.15 Å³ per atom, 8.30 g/cm³", "Neighbours: Rh has 6 O (3 at 2.01 and 3 at 2.03 Å) [RhO₆ octahedron, angles 81 to 100°]. O has 4 Rh (2 at 2.01 and 2 at 2.03 Å). The shortest Rh–Rh distance is 2.69 Å.", "Formation energy: −0.953 eV per atom, from fcc Rh (space group Fm-3m) and O₂ molecules.", "Magnetism: no moments. No lower state with moments came from a search in r²SCAN, or from a start with high spins in HSEsol.", "r²SCAN had relaxed the crystal to 10.58 Å³ per atom.", "Band gap (HSEsol): 2.55 eV, indirect, from Γ to a point near k = (0, 0.43, 0.75). The least direct gap is 2.73 eV, at a point near k = (0, 0.17, 0.19). On this structure r²SCAN's gap is 1.08 eV, from Γ to the zone-boundary point k = (0, 0.5, 1), and its least direct gap is 1.27 eV. Here k is in the reciprocal axes of the conventional cell."]}, "run_times": {"this_calculation": ["r²SCAN single point, 5 runs (10 atoms): from 4 s (108 k-points) to 13 s (108 k-points, spin-polarised) on 4 vCPUs (Intel Xeon), summing to 43 s.", "r²SCAN relaxation (10 atoms, 6×6×6 k-mesh, 4 steps): 14 s on 4 vCPUs (AMD EPYC).", "HSEsol single point, 4 runs (10 atoms, 108 k-points): from 15 s to 46 s (spin-polarised) on 16 vCPUs, summing to 1.8 min.", "PBEsol+U single point (10 atoms, 3×3×3 k-mesh, spin-polarised): 4 s on 4 vCPUs (Intel Xeon).", "HSEsol relaxation (10 atoms, 108 k-points, 6 steps): 2.3 min on 16 vCPUs (Intel Xeon).", "r²SCAN single point with band energies, 3 runs (10 atoms, 108 k-points): from 4 s (bands at 11 k-points) to 9 s (bands at 65 k-points) on 4 vCPUs (Intel Xeon), summing to 18 s.", "HSEsol single point with band energies (10 atoms, 196 k-points, bands at 2 k-points): 26 s on 16 vCPUs (AMD EPYC).", "Together these used 78 vCPU-minutes."]}}